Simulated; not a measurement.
{"material": "HfSe₃ on BiITe", "family": "stacked monolayers of unlike semiconductors", "design": {"first": "BiITe", "second": "HfSe3"}, "what": "The band offsets of one monolayer on another. The barrier for an electron is the second sheet's conduction edge less the first's, and for a hole the first's valence edge less the second's. Where a sheet's two faces are of different elements, the one named last faces the other sheet. A polar sheet's free structure may be given either way up. No sheet's stability was tested. Structures are Cartesian, in Å.", "method": "The programs are VASP 6.6.1 (our patched build r9) and our DFT code, both without spin polarisation. Each free sheet is relaxed in r²SCAN+rVV10 in VASP, within its structure type, after a rough relaxation in PBEsol. Its band edges against the vacuum are from HSE06 in VASP, plus a shift by spin–orbit coupling. Its r²SCAN edges, which are given for comparison, are also VASP's, without the coupling. For BiITe, the spin–orbit shift is the difference between HSE06's bands with and without the coupling, in our DFT code. That sheet's bands are then interpolated onto a finer k-mesh, with the help of r²SCAN's bands with the coupling, also from our DFT code. The rise in the vacuum level across BiITe is from HSE06 in VASP, plus what the coupling adds to it in our DFT code's HSE06. For HfSe₃, the spin–orbit shift is from r²SCAN in VASP. A slightly strained common cell gives the spacing, the binding and the dipole that joining makes, which is added to the offsets. The stack is relaxed in r²SCAN+rVV10 in VASP, with no dipole correction, and then in our DFT code, with a dipole correction, to forces of 0.03 eV/Å. Its binding and dipole are from single points in r²SCAN+rVV10 in our DFT code, with a dipole correction and without spin–orbit coupling. The common cell stands for a twisted or incommensurate stack, on which the spacing and binding depend. The sheets' mixing of states and screening of each other are left out, as are excitons, and an alloy is one ordered cell. The check against measurements used only VASP, with spin–orbit shifts from r²SCAN, so the steps in our DFT code are untested against measurement.", "check_against_measurements": {"summary": "No barrier for electrons was scored against a measurement in this family. Five between dichalcogenides of Mo, W or Pt were missed by 0.07 eV on average (Baranowski 2017, Li 2021, Catanzaro 2023, Zhao 2024, Zhang 2025). The one that was found for another sheet, from MoS₂ into BN, is converted from two measurements for holes that disagree (Xing 2020, Huberich 2026), and the calculation is 1.3 eV under their mean. The barrier for holes failed its check, mostly through doubtful measurements that it missed by up to 2.8 eV, as from WSe₂ into SnS₂ (Zribi 2019). It was 0.4 to 0.5 eV too small into BN from three dichalcogenides (Ulstrup 2019, Sushko 2020, Magorrian 2022), and 0.4 too large from MoSe₂ into PbI₂ (Xiao 2020). From WS₂ into GaS it is 0.97 eV, against 0.58 for stoichiometric GaS and 0.92 for a sulphur-poor film (Lu 2021). The least change below is a guess from those misses. No binding energy was checked.", "properties": {"barrier for electrons": {"bar": "unchecked", "least_change_taken_as_resolved": "0.6 eV"}}, "failed": {"barrier for holes": "an error in a change of 1.12 eV, against a bar of 0.35 and 1.07 for predicting no change, mostly through three doubtful measurements among nine"}}, "caution": "Some of these results are doubtful; see the notes after them.", "first": {"name": "BiITe", "formula": "BiTeI", "structure_type": "octahedra, like CdI₂", "edges_against_the_facing_vacuum_eV": {"r2SCAN": {"valence": -5.803, "conduction": -3.918}, "HSE06": {"valence": -5.993, "conduction": -3.869}, "HSE06_with_spin_orbit_shift": {"valence": -5.725, "conduction": -4.751}}, "edges_in_this_cell's_zone": ["0.24 Å⁻¹ from Γ", "0.07 Å⁻¹ from Γ"], "gap_eV": 0.974, "least_direct_gap_eV": 1.144, "vacuum_rise_from_far_to_facing_side_eV": -0.572, "before_relaxing": {"symbols": ["I", "Bi", "Te"], "cell": [[4.3043, 0.0, 0.0], [-2.15215, 3.727633, 0.0], [0.0, 0.0, 17.378938]], "positions": [[0.0, 2.485089, 7.0], [0.0, 0.0, 8.698362], [2.15215, 1.242544, 10.378938]]}, "relaxed": {"symbols": ["I", "Bi", "Te"], "cell": [[4.355657, 0.0, 0.0], [-2.177829, 3.77211, 0.0], [0.0, 0.0, 17.788384]], "positions": [[-0.0, 2.51474, 7.0], [-0.0, 0.0, 9.077752], [2.177829, 1.25737, 10.788384]]}}, "second": {"name": "HfSe3", "formula": "HfSe3", "structure_type": "chains of trigonal prisms, like ZrSe₃", "edges_against_the_facing_vacuum_eV": {"r2SCAN": {"valence": -5.581, "conduction": -4.835}, "HSE06": {"valence": -5.812, "conduction": -4.623}, "HSE06_with_spin_orbit_shift": {"valence": -5.667, "conduction": -4.614}}, "edges_in_this_cell's_zone": ["Γ", "0.60 Å⁻¹ from Γ"], "gap_eV": 1.053, "least_direct_gap_eV": 1.245, "vacuum_rise_from_far_to_facing_side_eV": 0.0, "before_relaxing": {"symbols": ["Se", "Hf", "Se", "Se", "Hf", "Se", "Se", "Se"], "cell": [[3.7495, 0.0, 0.0], [0.0, 5.448172, 0.0], [0.0, 0.0, 20.192354]], "positions": [[2.812125, 4.730988, 7.0], [0.937375, 3.537263, 8.615598], [2.812125, 2.343537, 7.0], [2.812125, 3.537263, 10.597301], [2.812125, 0.813177, 11.576756], [0.937375, 0.813177, 9.595053], [0.937375, 5.067623, 13.192354], [0.937375, 2.006902, 13.192354]]}, "relaxed": {"symbols": ["Se", "Hf", "Se", "Se", "Hf", "Se", "Se", "Se"], "cell": [[3.722391, 0.0, 0.0], [0.0, 5.417273, 0.0], [0.0, 0.0, 20.156427]], "positions": [[2.791793, 4.696473, 7.0], [0.930598, 3.517202, 8.612925], [2.791793, 2.337931, 7.0], [2.791793, 3.517202, 10.576239], [2.791793, 0.808565, 11.543501], [0.930598, 0.808565, 9.580187], [0.930598, 5.046568, 13.156427], [0.930598, 1.987836, 13.156427]]}}, "alignment": "type II, with electrons in BiITe and holes in HfSe₃, 0.96 eV apart", "barriers_from_first_into_second_eV": {"electron": 0.095, "hole": -0.016}, "stack": {"principal_strains": [[0.0228, -0.0194], [0.0206, -0.0214]], "spacing_A": 3.561, "rigid_binding_meV_per_A2": 14.16, "rise_of_second_sheet_by_the_dipole_eV": -0.042, "before_relaxing": {"symbols": ["I", "Bi", "Te", "I", "Bi", "Te", "I", "Bi", "Te", "I", "Bi", "Te", "I", "Bi", "Te", "I", "Bi", "Te", "I", "Bi", "Te", "I", "Bi", "Te", "I", "Bi", "Te", "I", "Bi", "Te", "I", "Bi", "Te", "Se", "Hf", "Se", "Se", "Hf", "Se", "Se", "Se", "Se", "Hf", "Se", "Se", "Hf", "Se", "Se", "Se", "Se", "Hf", "Se", "Se", "Hf", "Se", "Se", "Se", "Se", "Hf", "Se", "Se", "Hf", "Se", "Se", "Se", "Se", "Hf", "Se", "Se", "Hf", "Se", "Se", "Se", "Se", "Hf", "Se", "Se", "Hf", "Se", "Se", "Se", "Se", "Hf", "Se", "Se", "Hf", "Se", "Se", "Se", "Se", "Hf", "Se", "Se", "Hf", "Se", "Se", "Se", "Se", "Hf", "Se", "Se", "Hf", "Se", "Se", "Se"], "cell": [[11.346982, 0.0, 0.0], [0.417991, 15.975058, 0.0], [0.0, 0.0, 27.373811]], "positions": [[7.843315, 10.650039, 7.0], [8.594343, 13.070502, 9.077752], [6.17474, 12.58641, 10.788384], [8.760861, 6.293205, 7.0], [9.511889, 8.713668, 9.077752], [7.092286, 8.229576, 10.788384], [9.678407, 1.936371, 7.0], [10.429435, 4.356834, 9.077752], [8.009833, 3.872742, 10.788384], [3.755139, 12.102317, 7.0], [4.506167, 14.52278, 9.077752], [2.086564, 14.038688, 10.788384], [4.672685, 7.745483, 7.0], [5.423713, 10.165946, 9.077752], [3.00411, 9.681854, 10.788384], [5.590231, 3.388649, 7.0], [6.341259, 5.809112, 9.077752], [3.921657, 5.32502, 10.788384], [6.925768, 15.006873, 7.0], [7.258806, 1.452278, 9.077752], [4.839203, 0.968186, 10.788384], [0.584509, 9.197761, 7.0], [1.335537, 11.618224, 9.077752], [10.262916, 11.134132, 10.788384], [1.502055, 4.840927, 7.0], [2.253083, 7.26139, 9.077752], [11.180462, 6.777298, 10.788384], [2.419602, 0.484093, 7.0], [3.17063, 2.904556, 9.077752], [0.751027, 2.420464, 10.788384], [11.013944, 13.554595, 7.0], [0.0, 0.0, 9.077752], [9.34537, 15.490966, 10.788384], [3.267537, 4.786494, 20.373811], [1.346043, 3.627306, 18.760886], [3.206876, 2.468117, 20.373811], [3.237206, 3.627306, 16.797572], [3.167541, 0.964796, 15.83031], [1.276378, 0.964796, 17.793624], [1.385378, 5.130627, 14.217384], [1.306708, 2.123984, 14.217384], [3.406867, 10.111514, 20.373811], [1.485373, 8.952325, 18.760886], [3.346206, 7.793137, 20.373811], [3.376536, 8.952325, 16.797572], [3.306871, 6.289815, 15.83031], [1.415708, 6.289815, 17.793624], [1.524708, 10.455647, 14.217384], [1.446039, 7.449004, 14.217384], [3.546197, 15.436533, 20.373811], [1.624704, 14.277345, 18.760886], [3.485536, 13.118156, 20.373811], [3.515867, 14.277345, 16.797572], [3.446202, 11.614834, 15.83031], [1.555039, 11.614834, 17.793624], [1.664038, 15.780666, 14.217384], [1.585369, 12.774023, 14.217384], [7.049864, 4.786494, 20.373811], [5.12837, 3.627306, 18.760886], [6.989203, 2.468117, 20.373811], [7.019533, 3.627306, 16.797572], [6.949868, 0.964796, 15.83031], [5.058705, 0.964796, 17.793624], [5.167705, 5.130627, 14.217384], [5.089036, 2.123984, 14.217384], [7.189194, 10.111514, 20.373811], [5.267701, 8.952325, 18.760886], [7.128533, 7.793137, 20.373811], [7.158864, 8.952325, 16.797572], [7.089199, 6.289815, 15.83031], [5.198035, 6.289815, 17.793624], [5.307035, 10.455647, 14.217384], [5.228366, 7.449004, 14.217384], [7.328524, 15.436533, 20.373811], [5.407031, 14.277345, 18.760886], [7.267864, 13.118156, 20.373811], [7.298194, 14.277345, 16.797572], [7.228529, 11.614834, 15.83031], [5.337366, 11.614834, 17.793624], [5.446366, 15.780666, 14.217384], [5.367696, 12.774023, 14.217384], [10.832191, 4.786494, 20.373811], [8.910698, 3.627306, 18.760886], [10.77153, 2.468117, 20.373811], [10.801861, 3.627306, 16.797572], [10.732195, 0.964796, 15.83031], [8.841032, 0.964796, 17.793624], [8.950032, 5.130627, 14.217384], [8.871363, 2.123984, 14.217384], [10.971521, 10.111514, 20.373811], [9.050028, 8.952325, 18.760886], [10.91086, 7.793137, 20.373811], [10.941191, 8.952325, 16.797572], [10.871526, 6.289815, 15.83031], [8.980363, 6.289815, 17.793624], [9.089362, 10.455647, 14.217384], [9.010693, 7.449004, 14.217384], [11.110852, 15.436533, 20.373811], [9.189358, 14.277345, 18.760886], [11.050191, 13.118156, 20.373811], [11.080521, 14.277345, 16.797572], [11.010856, 11.614834, 15.83031], [9.119693, 11.614834, 17.793624], [9.228693, 15.780666, 14.217384], [9.150023, 12.774023, 14.217384]]}, "relaxed": {"symbols": ["I", "Bi", "Te", "I", "Bi", "Te", "I", "Bi", "Te", "I", "Bi", "Te", "I", "Bi", "Te", "I", "Bi", "Te", "I", "Bi", "Te", "I", "Bi", "Te", "I", "Bi", "Te", "I", "Bi", "Te", "I", "Bi", "Te", "Se", "Hf", "Se", "Se", "Hf", "Se", "Se", "Se", "Se", "Hf", "Se", "Se", "Hf", "Se", "Se", "Se", "Se", "Hf", "Se", "Se", "Hf", "Se", "Se", "Se", "Se", "Hf", "Se", "Se", "Hf", "Se", "Se", "Se", "Se", "Hf", "Se", "Se", "Hf", "Se", "Se", "Se", "Se", "Hf", "Se", "Se", "Hf", "Se", "Se", "Se", "Se", "Hf", "Se", "Se", "Hf", "Se", "Se", "Se", "Se", "Hf", "Se", "Se", "Hf", "Se", "Se", "Se", "Se", "Hf", "Se", "Se", "Hf", "Se", "Se", "Se"], "cell": [[11.346982, 0.0, 0.0], [0.417991, 15.975058, 0.0], [0.0, 0.0, 27.561568]], "positions": [[7.955265, 10.640656, 7.063824], [8.670026, 13.091675, 9.083686], [6.226644, 12.640462, 10.798516], [8.829714, 6.34101, 7.100436], [9.552666, 8.745962, 9.181061], [7.10059, 8.276323, 10.897248], [9.789623, 1.988709, 7.031237], [10.446295, 4.396797, 9.146725], [7.990527, 3.877305, 10.847058], [3.881964, 12.085548, 7.034317], [4.572155, 14.544221, 9.061099], [2.137667, 14.082707, 10.788366], [4.749422, 7.765926, 7.09585], [5.4803, 10.187998, 9.149546], [3.037887, 9.715842, 10.867625], [5.683017, 3.467636, 7.056284], [6.366379, 5.854159, 9.182739], [3.895419, 5.334918, 10.854943], [7.063383, 15.029853, 7.007626], [7.306083, 1.491384, 9.079246], [4.845726, 0.991987, 10.758321], [0.667465, 9.208817, 7.08539], [1.410824, 11.63878, 9.125134], [10.310324, 11.192636, 10.836119], [1.561283, 4.906305, 7.069575], [2.279128, 7.295107, 9.16888], [11.172762, 6.794789, 10.880465], [2.541033, 0.522665, 7.007916], [3.196873, 2.946431, 9.093942], [0.752272, 2.433963, 10.80387], [11.158394, 13.551778, 7.022325], [11.825686, 16.003334, 9.073273], [9.374651, 15.523276, 10.772958], [3.201341, 4.7867, 20.556253], [1.329271, 3.61399, 18.946972], [3.240689, 2.43139, 20.534615], [3.22199, 3.61445, 16.991353], [3.15062, 0.942397, 16.003822], [1.256808, 0.941607, 17.961738], [1.421395, 5.134051, 14.299708], [1.258531, 2.182268, 14.507024], [3.325101, 10.10456, 20.540363], [1.458372, 8.935056, 18.928453], [3.370079, 7.750152, 20.518632], [3.350534, 8.936296, 16.971358], [3.295867, 6.268614, 15.973442], [1.401064, 6.268864, 17.931121], [1.502869, 10.466656, 14.336709], [1.399971, 7.489361, 14.424108], [3.468418, 15.427417, 20.56533], [1.594453, 14.257879, 18.957234], [3.504302, 13.071427, 20.541738], [3.479891, 14.261861, 16.996157], [3.397259, 11.593653, 15.985934], [1.512601, 11.594503, 17.94101], [1.677041, 15.806921, 14.324161], [1.495072, 12.822314, 14.441426], [6.982094, 4.804832, 20.537176], [5.112244, 3.617186, 18.945241], [7.020391, 2.449251, 20.55894], [7.006724, 3.614618, 16.989911], [6.928971, 0.956713, 16.004507], [5.037515, 0.949568, 17.958844], [5.234087, 5.095085, 14.38897], [5.014893, 2.134663, 14.412222], [7.109369, 10.12185, 20.520807], [5.23993, 8.936628, 18.931092], [7.15437, 7.767453, 20.538522], [7.128178, 8.938742, 16.97155], [7.081295, 6.281728, 15.980077], [5.182205, 6.277121, 17.933046], [5.319045, 10.447034, 14.341863], [5.152927, 7.450744, 14.367603], [7.247675, 15.444994, 20.541243], [5.375024, 14.258997, 18.950272], [7.284188, 13.089318, 20.560449], [7.265466, 14.261848, 16.997274], [7.18189, 11.605325, 15.980651], [5.297036, 11.594993, 17.939601], [5.486382, 15.754245, 14.389529], [5.250936, 12.801601, 14.429994], [10.766822, 4.797827, 20.54601], [8.892571, 3.620002, 18.950906], [10.805829, 2.442368, 20.550716], [10.782214, 3.61493, 16.994674], [10.713083, 0.951494, 16.009434], [8.818646, 0.961563, 17.961768], [8.991273, 5.049973, 14.442022], [8.820153, 2.061657, 14.313263], [10.890391, 10.116045, 20.525233], [9.021495, 8.940028, 18.928467], [10.936519, 7.7619, 20.53041], [10.913206, 8.938191, 16.973947], [10.86402, 6.274536, 15.973369], [8.968974, 6.283328, 17.934068], [9.077455, 10.383805, 14.441615], [8.960866, 7.40489, 14.314918], [11.029584, 15.439629, 20.551234], [9.157588, 14.263496, 18.952736], [11.066075, 13.083734, 20.557292], [11.052448, 14.26245, 17.001181], [10.961336, 11.606088, 15.982138], [9.078898, 11.608124, 17.938733], [9.245748, 15.687712, 14.514942], [9.053857, 12.738572, 14.30468]]}}, "notes_on_the_results": {"warnings": ["One barrier is too near zero for this method to settle the type of alignment."]}, "run_times": ["HSE06 bands of a free sheet in our DFT code, on 12×12 k-points (3 atoms): 35 s on 16 vCPUs (Intel Xeon).", "HSE06 bands of a free sheet with spin–orbit coupling in our DFT code, on 12×12 k-points (3 atoms): 598 s on 16 vCPUs (Intel Xeon).", "r²SCAN bands of a free sheet with spin–orbit coupling in our DFT code, on 24×24 k-points (3 atoms): 79 s on 16 vCPUs (Intel Xeon).", "relaxation in r²SCAN+rVV10, in our DFT code (105 atoms): 353 s on 16 vCPUs (Intel Xeon).", "single point in r²SCAN+rVV10, in our DFT code, 3 runs (33 to 105 atoms): 25 to 143 s each on 16 vCPUs (AMD EPYC, Intel Xeon)."]}